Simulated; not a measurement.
{"formula": "Ac2HgO2", "space_group": "I4/mmm", "property": "Bader charges", "method": {"name": "r²SCAN+rVV10, with Bader's analysis of the density", "program": "our DFT code", "known_error": "In our tests on over 100 crystals, our DFT code's and VASP's mean charges of an element differed by 0.01 e in the median, and by about 0.3 e at most, in perchlorates, where our DFT code's match a calculation with all the electrons."}, "notes": ["A Bader charge is not an oxidation state: in a salt it's usually smaller, and in an alloy it also counts how the atoms share the space.", "Our own script averages the atoms' charges, and gives any maximum of the density on a bond between two like atoms of a non-metal or metalloid to those atoms.", "Electrons between the atoms, as in an electride, count as an atom's unless the density has a maximum there.", "The values leave out spin–orbit coupling."], "structure": {"cell": {"a": 4.268, "c": 13.41}, "sites": [["Hg", "2a", 0, 0, 0], ["Ac", "4e", 0, 0, 0.3433], ["O", "4d", 0, 0.5, 0.25]], "relaxed_in": "r²SCAN+rVV10", "starting_structure": "a calculated one from the Alexandria database"}, "values": {"mean_charges_e": {"Hg": -1.16, "Ac": 2.04, "O": -1.46}, "mean_basin_volumes_Å3": {"Hg": 42.2, "Ac": 24.9, "O": 15.1}}, "ground_state": {"method": "r²SCAN+rVV10", "program": "our DFT code", "energy_above_hull_meV_per_atom": 0, "magnetic_order": "none"}, "notes_on_the_results": {"notes": ["The remaining notes are on the crystal's structure and ground state.", "Spin–orbit coupling takes the ground state's density of states at the Fermi level from 0.47 to 0.35 per eV per atom."]}, "run_times": {"this_property": ["Our DFT code, r²SCAN+rVV10 single point with Bader charges (5 atoms, 800 k-points): 11 s on 4 vCPUs (AMD EPYC)."]}}